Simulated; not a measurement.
{"material": "P6₃/mmc Hf(0001) on Pm-3m SrMg(110)", "family": "joints between two conductors", "design": {"substrate": "SrMg", "film": "Hf", "fit": 1}, "method": "One abrupt interface between two stoichiometric slabs in vacuum, at 0 K, with the film strained to the substrate. Each crystal was relaxed beforehand in r²SCAN+rVV10 in VASP. The learned potential PET-MAD ranked its faces and endings, and with D3 chose the arrangement, and but for a ferromagnet set the film's thinning and inner displacements and each slab's far face, which DFT holds as they are. r²SCAN+rVV10 in our DFT code (PAW, 480 eV, dipole correction) relaxed up to 6 Å on each side of the interface, and the same atoms of each slab alone, for up to three pairs of endings. The values are those of the pair with the highest work of separation less what its two cuts cost in the potential.", "check_against_measurements": {"summary": "The works were compared with published values for 30 pairs. The 6 pairs of solid elements, whose values rest on estimated surface energies, were 0.27 J/m² off (root mean square), but the 24 of a metal on a carbide, nitride or boride, mostly measured as liquid drops and then raised by 28% (the median by which the solid metals' calculated surface energies exceed their liquids' measured surface tensions), were 1.3 J/m² too high on average, and their differences hardly beat predicting none (1.15 against 1.26 J/m²). The work functions of 41 faces, nearly all of elements, were 0.31 eV off, and 0.11 eV too low on average. Works between other compounds, and the distance, are unchecked. About a fifth of the library was added after this comparison: most of its magnets, ordered alloys and semimetals, every crystal of over 24 atoms, and those with Pr, Nd or a noble gas.", "properties": {"work of separation": {"bar": "missed, with an error in a change of 1.18 J/m², against a bar of 0.45 and 1.44 for predicting no change", "least_change_taken_as_resolved": "1.45 J/m²"}, "contact potential": {"bar": "missed, with an error in a change of 0.41 eV, against a bar of 0.30 and 0.82 for predicting no change", "least_change_taken_as_resolved": "0.45 eV"}}}, "warnings": ["Nothing tests whether the two crystals would react, or whether this interface could be grown. Other faces, endings or oxygen contents can give very different values."], "substrate": {"formula": "SrMg", "space_group": "Pm-3m", "lattice_lengths_A": [4.179, 4.179, 4.179], "face": "(110)", "cells_in_the_ending": 1, "outer_planes_before_relaxing": "SrMg, SrMg at 3.0 Å", "bare_work_function_eV": 2.91}, "film": {"formula": "Hf", "space_group": "P6_3/mmc", "lattice_lengths_A": [3.183, 3.183, 5.022], "face": "(0001)", "cells_in_the_ending": 1, "outer_planes_before_relaxing": "Hf, Hf at 2.5 Å", "bare_work_function_eV": 4.62}, "fit": "17 cells of Hf(0001) on 6 of SrMg(110), with [5-4-10] along [001], in 148.2 Å² and 133 atoms; the film is strained by +1.4% and −2.0% in the plane and +0.0% along its normal", "values": {"work_of_separation_J_per_m2": 1.99, "shortest_distance_across_A": 3.01, "contact_potential_eV": 1.71}, "standard_errors": {}, "definitions": {"work_of_separation_J_per_m2": "The energy to part the interface into two relaxed slabs, with the film still strained.", "shortest_distance_across_A": "The shortest distance between an atom of the substrate and one of the film.", "contact_potential_eV": "The film's work function less the substrate's, on the bare faces that join."}, "search": ["the learned potential PET-MAD, with D3's dispersion, relaxed 32 placings, and has a work of separation of 1.99 J/m² for this one", "SrMg ends, before relaxing and in one cell of its face, in SrMg, SrMg at 3.0 Å", "Hf ends, before relaxing and in one cell of its face, in Hf, Hf at 2.5 Å"], "other_endings": [], "bonding": "shortest distance across 3.01 Å (Hf–Mg, the film's atom first); contacts within 1.17 times their covalent radii and 0.7 Å of both atoms' shortest: Hf–Mg 11.5 per nm² at 3.01–3.53 Å, Hf–Sr 8.8 per nm² at 3.24–3.85 Å", "structure": {"cell_A": [[8.358, 0.0, 0.0], [0.0, 17.73, 0.0], [0.0, 0.0, 35.84]], "symbols": "Sr Mg Sr Mg Sr Mg Sr Mg Sr Mg Sr Mg Sr Mg Sr Mg Sr Mg Sr Mg Sr Mg Sr Mg Sr Mg Sr Mg Sr Mg Sr Mg Sr Mg Sr Mg Sr Mg Sr Mg Sr Mg Sr Mg Sr Mg Sr Mg Hf Hf Hf Hf Hf Hf Hf Hf Hf Hf Hf Hf Hf Hf Hf Hf Hf Hf Hf Hf Hf Hf Hf Hf Hf Hf Hf Hf Hf Hf Hf Hf Hf Hf Hf Hf Hf Hf Hf Hf Hf Hf Hf Hf Hf Hf Hf Hf Hf Hf Hf Hf Hf Hf Hf Hf Hf Hf Hf Hf Hf Hf Hf Hf Hf Hf Hf Hf Hf Hf Hf Hf Hf Hf Hf Hf Hf Hf Hf Hf Hf Hf Hf Hf Hf", "substrate_atoms": 48, "positions_from_the_learned_potential_A": [[0.0, 2.95, 7.01], [2.09, 17.72, 7.22], [0.0, 17.73, 10.02], [2.09, 2.96, 9.91], [8.35, 2.95, 12.97], [2.05, 17.71, 12.91], [8.28, 0.2, 15.83], [2.45, 3.03, 16.14], [0.0, 8.86, 7.01], [2.09, 5.9, 7.22], [0.0, 5.91, 10.02], [2.09, 8.87, 9.91], [0.05, 8.83, 12.96], [2.13, 5.9, 12.9], [0.08, 5.7, 15.81], [2.1, 8.88, 16.13], [0.0, 14.77, 7.01], [2.09, 11.81, 7.22], [0.0, 11.82, 10.02], [2.09, 14.78, 9.91], [8.32, 14.79, 12.96], [2.07, 11.81, 12.91], [0.01, 11.81, 15.81], [1.82, 14.92, 16.1], [4.18, 2.95, 7.01], [6.27, 17.72, 7.22], [4.18, 17.73, 10.02], [6.27, 2.96, 9.91], [4.17, 2.95, 12.91], [6.24, 17.73, 12.9], [4.11, 17.61, 15.77], [5.84, 2.92, 16.14], [4.18, 8.86, 7.01], [6.27, 5.9, 7.22], [4.18, 5.91, 10.02], [6.27, 8.87, 9.91], [4.22, 8.9, 12.97], [6.3, 5.91, 12.9], [4.26, 6.05, 15.77], [6.58, 8.71, 16.12], [4.18, 14.77, 7.01], [6.27, 11.81, 7.22], [4.18, 11.82, 10.02], [6.27, 14.78, 9.91], [4.15, 14.74, 12.97], [6.3, 11.82, 12.92], [4.18, 11.84, 15.84], [6.3, 14.74, 16.13], [7.46, 0.26, 28.83], [0.27, 16.56, 26.41], [7.47, 0.28, 23.85], [0.28, 16.56, 21.29], [7.41, 0.27, 18.94], [1.56, 2.35, 28.83], [2.73, 0.92, 26.41], [1.57, 2.37, 23.85], [2.72, 0.91, 21.3], [1.53, 2.3, 18.87], [4.51, 1.31, 28.83], [5.68, 17.61, 26.41], [4.52, 1.32, 23.85], [5.64, 17.61, 21.31], [4.49, 1.33, 18.82], [1.07, 5.48, 28.83], [2.24, 4.05, 26.41], [1.08, 5.5, 23.85], [2.25, 4.04, 21.31], [1.14, 5.48, 18.9], [4.02, 4.44, 28.83], [5.19, 3.0, 26.41], [4.03, 4.45, 23.85], [5.2, 3.01, 21.29], [4.04, 4.4, 18.78], [6.97, 3.39, 28.83], [8.14, 1.96, 26.41], [6.98, 3.41, 23.85], [8.13, 1.98, 21.32], [7.04, 3.43, 18.82], [0.58, 8.61, 28.83], [1.74, 7.18, 26.41], [0.59, 8.63, 23.85], [1.74, 7.2, 21.29], [0.51, 8.59, 18.72], [3.53, 7.56, 28.83], [4.69, 6.13, 26.41], [3.54, 7.58, 23.85], [4.69, 6.13, 21.27], [3.51, 7.6, 18.8], [6.48, 6.52, 28.83], [7.64, 5.09, 26.41], [6.49, 6.54, 23.85], [7.65, 5.11, 21.3], [6.48, 6.53, 18.78], [0.08, 11.74, 28.83], [1.25, 10.3, 26.41], [0.1, 11.75, 23.85], [1.24, 10.28, 21.32], [0.08, 11.73, 18.97], [3.03, 10.69, 28.83], [4.2, 9.26, 26.41], [3.05, 10.71, 23.85], [4.2, 9.26, 21.31], [3.0, 10.67, 18.86], [5.98, 9.65, 28.83], [7.15, 8.22, 26.41], [6.0, 9.67, 23.85], [7.15, 8.22, 21.28], [5.95, 9.71, 18.85], [7.95, 14.86, 28.83], [0.76, 13.43, 26.41], [7.97, 14.88, 23.85], [0.77, 13.46, 21.3], [8.02, 14.89, 18.7], [2.54, 13.82, 28.83], [3.71, 12.39, 26.41], [2.56, 13.84, 23.85], [3.7, 12.39, 21.3], [2.57, 13.8, 18.81], [5.49, 12.78, 28.83], [6.66, 11.35, 26.41], [5.51, 12.8, 23.85], [6.64, 11.36, 21.34], [5.54, 12.8, 18.86], [2.05, 16.95, 28.83], [3.22, 15.52, 26.41], [2.07, 16.97, 23.85], [3.23, 15.51, 21.28], [2.07, 16.96, 18.78], [5.0, 15.91, 28.83], [6.17, 14.48, 26.41], [5.02, 15.93, 23.85], [6.2, 14.5, 21.28], [5.0, 15.91, 18.79]], "relaxed_positions_A": [[0.0, 2.95, 7.01], [2.09, 17.72, 7.22], [0.0, 17.73, 10.02], [2.09, 2.96, 9.91], [8.36, 2.95, 12.93], [2.07, 17.71, 12.9], [8.3, 0.19, 15.82], [2.45, 3.06, 16.14], [0.0, 8.86, 7.01], [2.09, 5.9, 7.22], [0.0, 5.91, 10.02], [2.09, 8.87, 9.91], [0.05, 8.84, 12.93], [2.12, 5.89, 12.89], [0.04, 5.7, 15.79], [2.06, 8.88, 16.16], [0.0, 14.77, 7.01], [2.09, 11.81, 7.22], [0.0, 11.82, 10.02], [2.09, 14.78, 9.91], [8.33, 14.79, 12.93], [2.08, 11.82, 12.88], [0.01, 11.82, 15.75], [1.87, 14.9, 16.12], [4.18, 2.95, 7.01], [6.27, 17.72, 7.22], [4.18, 17.73, 10.02], [6.27, 2.96, 9.91], [4.18, 2.95, 12.88], [6.25, 17.74, 12.87], [4.16, 17.62, 15.76], [5.83, 2.93, 16.17], [4.18, 8.86, 7.01], [6.27, 5.9, 7.22], [4.18, 5.91, 10.02], [6.27, 8.87, 9.91], [4.21, 8.9, 12.94], [6.28, 5.93, 12.88], [4.23, 6.07, 15.76], [6.59, 8.72, 16.14], [4.18, 14.77, 7.01], [6.27, 11.81, 7.22], [4.18, 11.82, 10.02], [6.27, 14.78, 9.91], [4.16, 14.75, 12.94], [6.29, 11.82, 12.88], [4.18, 11.81, 15.8], [6.3, 14.72, 16.19], [7.45, 0.26, 28.83], [0.26, 16.56, 26.41], [7.47, 0.28, 23.85], [0.28, 16.55, 21.29], [7.41, 0.26, 18.98], [1.55, 2.35, 28.83], [2.72, 0.91, 26.41], [1.57, 2.36, 23.85], [2.71, 0.91, 21.32], [1.53, 2.3, 18.91], [4.5, 1.3, 28.83], [5.67, 17.6, 26.41], [4.52, 1.32, 23.85], [5.65, 17.61, 21.33], [4.49, 1.32, 18.9], [1.06, 5.47, 28.83], [2.23, 4.04, 26.41], [1.08, 5.49, 23.85], [2.26, 4.04, 21.3], [1.14, 5.48, 18.92], [4.01, 4.43, 28.83], [5.18, 3.0, 26.41], [4.03, 4.45, 23.85], [5.2, 3.02, 21.29], [4.03, 4.39, 18.83], [6.96, 3.39, 28.83], [8.13, 1.96, 26.41], [6.98, 3.41, 23.85], [8.13, 1.98, 21.33], [7.02, 3.42, 18.89], [0.57, 8.6, 28.83], [1.74, 7.17, 26.41], [0.58, 8.62, 23.85], [1.74, 7.2, 21.3], [0.52, 8.57, 18.81], [3.52, 7.56, 28.83], [4.69, 6.13, 26.41], [3.53, 7.58, 23.85], [4.69, 6.13, 21.28], [3.5, 7.6, 18.87], [6.47, 6.52, 28.83], [7.64, 5.09, 26.41], [6.48, 6.54, 23.85], [7.65, 5.11, 21.3], [6.49, 6.53, 18.85], [0.08, 11.73, 28.83], [1.24, 10.3, 26.41], [0.09, 11.75, 23.85], [1.23, 10.28, 21.31], [0.07, 11.73, 18.99], [3.03, 10.69, 28.83], [4.19, 9.26, 26.41], [3.04, 10.71, 23.85], [4.19, 9.26, 21.32], [3.01, 10.67, 18.91], [5.98, 9.65, 28.83], [7.14, 8.21, 26.41], [5.99, 9.66, 23.85], [7.14, 8.22, 21.29], [5.95, 9.71, 18.91], [7.94, 14.86, 28.83], [0.75, 13.43, 26.41], [7.96, 14.88, 23.85], [0.77, 13.46, 21.31], [8.0, 14.87, 18.8], [2.53, 13.82, 28.83], [3.7, 12.39, 26.41], [2.55, 13.84, 23.85], [3.7, 12.4, 21.3], [2.56, 13.8, 18.88], [5.48, 12.77, 28.83], [6.65, 11.34, 26.41], [5.5, 12.79, 23.85], [6.64, 11.36, 21.34], [5.54, 12.8, 18.89], [2.04, 16.95, 28.83], [3.21, 15.52, 26.41], [2.06, 16.96, 23.85], [3.23, 15.51, 21.29], [2.08, 16.96, 18.86], [4.99, 15.9, 28.83], [6.16, 14.47, 26.41], [5.01, 15.92, 23.85], [6.2, 14.51, 21.28], [4.99, 15.92, 18.86]], "largest_force_eV_per_A": 0.017}, "run_times": ["structure search with the learned potential PET-MAD and D3 (133 atoms): 69 s on 16 vCPUs (AMD EPYC).", "r²SCAN+rVV10 relaxation of a slab in our DFT code, 2 runs (85 to 133 atoms): 402 to 817 s each on 16 vCPUs (AMD EPYC).", "r²SCAN+rVV10 single point of a slab in our DFT code, 2 runs (85 to 133 atoms): 160 to 593 s each on 16 vCPUs (AMD EPYC).", "r²SCAN+rVV10 relaxation of a slab in our DFT code (48 atoms): 106 s on 16 vCPUs (AMD EPYC).", "r²SCAN+rVV10 single point of a slab in our DFT code (48 atoms): 103 s on 16 vCPUs (AMD EPYC)."]}